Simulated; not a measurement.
{"formula": "BaCo2(PO4)2", "space_group": "P-3", "property": "relaxed structure and formation energy", "method": {"name": "r²SCAN+U (U = 2.3 eV on Co)", "program": "dft", "known_error": "On oxides and halides with a U in our tests, it missed measured formation enthalpies by 0.03 eV per atom and volumes by 1% on average. Its competing phases and elements may have used any of our builds. Put on one zero, their energies agreed within 0.13 meV per atom in nine of ten, but about one magnetic run in fifty ended in another state."}, "notes": ["A learned potential took the relaxation's first steps, and DFT finished it. No distortion of lower symmetry was looked for, except any that an order of spins or orbitals brings, so the crystal may be unstable against one.", "The hull is built from a list of measured and predicted phases of these elements, in the same method. Most of those were relaxed by a learned potential and then loosely by DFT, which in a few left the potential's cell as it was.", "The energies of the metals with a U, and of O₂, F₂ and Cl₂, each have a shift that is fitted to measured formation enthalpies.", "A label such as O1 counts that element's sites, in the structure's order.", "The formation energy is relative to bcc Ba, Co's fitted energy, black P (measured enthalpies usually start from red P or else from white P, which lies higher) and O₂'s fitted energy.", "A real form can lie above another if it is made at high pressure or temperature. DFT can also misrank two forms, as r²SCAN puts rutile above anatase, and hcp Co above bcc.", "In our tests on oxides, the gap in r²SCAN with a U missed measured ones by 0.5 eV on average, and was about as often too wide as too narrow.", "r²SCAN+U can choose the wrong magnetic order, or give one to a crystal that really has none."], "caution": "Some of these results are doubtful; see the notes after them.", "structure": {"cell": {"a": 5.341, "c": 8.11}, "sites": [["Ba", "1a", 0, 0, 0], ["Co", "2d", "1/3", "2/3", 0.3083], ["P", "2d", "1/3", "2/3", 0.7287], ["O", "2d", "1/3", "2/3", 0.5432], ["O", "6g", 0.0381, 0.4302, 0.7979]], "relaxed_in": "r²SCAN+U (U = 2.3 eV on Co)", "before_relaxation": {"source": "a calculated one from the Materials Project", "space_group": "P-3", "cell": {"a": 5.404, "c": 8.152}, "sites": [["Ba", "1a", 0, 0, 0], ["Co", "2d", "1/3", "2/3", 0.3101], ["P", "2d", "1/3", "2/3", 0.7309], ["O", "2d", "1/3", "2/3", 0.5448], ["O", "6g", 0.0351, 0.4387, 0.8011]]}}, "values": {"formation_energy_eV_per_atom": -2.439, "energy_above_hull_meV_per_atom": 24, "band_gap_eV": 4.01, "gap_is_direct": false, "least_direct_gap_eV": 4.07, "density_g_per_cm3": 3.69, "volume_Å3_per_atom": 15.41, "magnetic_order": "antiferromagnetic", "kind_of_order_is_decided_in_this_method": true, "net_moment_μB_per_formula_unit": 0.0, "dimensions_of_bonding": 3, "is_polar": false, "nearest_neighbours_Å": {"P–O": 1.5, "Co–O": 1.91, "Ba–O": 2.75}, "neighbours": {"Ba": "6 O at 2.75 Å [BaO₆ octahedron; 6 more O at 3.55 Å]", "Co": "4 O (1 at 1.91 and 3 at 1.98 Å) [CoO₄ tetrahedron, angles 102 to 116°]", "P": "4 O (1 at 1.50 and 3 at 1.55 Å)", "O1": "1 P at 1.50 Å and 1 Co at 1.91 Å (P–O–Co 180°)", "O2": "1 P at 1.55 Å, 1 Co at 1.98 Å (P–O–Co 122°) and 1 Ba at 2.75 Å"}, "shortest_distances_of_other_pairs_Å": {"Ba–Co": 3.97}, "lowest_mixture_of_other_formulas": [{"formula": "Co3(PO4)2", "space_group": "P2_1/c", "share_of_atoms": 0.5, "formation_energy_eV_per_atom": -2.041, "structure_is_from": "the Materials Project"}, {"formula": "Ba2Co(PO4)2", "space_group": "P2_1/c", "share_of_atoms": 0.5, "formation_energy_eV_per_atom": -2.842, "structure_is_from": "the Materials Project"}], "energy_above_that_mixture_meV_per_atom": 2}, "measured": ["Measured: volume 15.01 Å³/atom (diffraction)."], "notes_on_the_results": {"notes": ["Through its 6 O, Ba shares corners with 6 Co and 6 P. Through its 4 O, Co shares corners with 3 Ba and 4 P. Through its 4 O, P shares corners with 3 Ba and 4 Co.", "The crystal lies 24 meV per atom above another structure of this formula, a measured one (COD 2007824) in space group R-3. That structure has a formation energy of −2.464 eV per atom and 12.2 Å³ per atom, and is listed with 13 atoms in its primitive cell. On its own mesh of k-points, that structure's gap is 2.9 eV in r²SCAN+U (a full calculation may find another magnetic order, and a gap that differs by about 1 eV).", "The relaxed crystal is itself among the listed phases, one from the Materials Project, and the Materials Project or the COD lists a sample in its space group.", "Occupations of the d shells' natural orbitals, out of 1 for each spin, with U = 2.3 eV on Co: Co, majority 1.00 × 2, 0.99 × 3 and minority 1.00 × 2, 0.09 × 2, 0.08.", "The electrons with a U may settle in several states, and this is the lowest that a search found in this cell.", "The band gap is indirect, from M to A. The least direct gap lies at Γ."]}, "run_times": {"relaxation_and_ground_state": ["r²SCAN+U single point, 9 runs (13 atoms): from 8 s (48 k-points, spin-polarised, light settings) to 18 s (72 k-points, spin-polarised, light settings) on 4 vCPUs, summing to 1.9 min.", "r²SCAN+U single point, 8 runs (spin-polarised): from 8 s to 13 s (both of those: 26 atoms, 36 k-points, light settings) on 16 vCPUs (AMD EPYC), summing to 88 s.", "r²SCAN+U search for the lowest filling of the orbitals, 2 runs (13 atoms, 18 k-points, spin-polarised, light settings): 12 to 33 s each on 4 vCPUs (AMD EPYC).", "r²SCAN+U relaxation (13 atoms, 48 k-points, spin-polarised, 5 steps): 10 s on 16 vCPUs (AMD EPYC).", "r²SCAN+U single point with band energies, 3 runs (13 atoms, 192 k-points, spin-polarised): from 16 s (bands at 16 k-points) to 20 s (bands at 52 k-points) on 16 vCPUs (AMD EPYC), summing to 53 s.", "Together these used 51 vCPU-minutes."]}}